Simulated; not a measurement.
{"formula": "CrNb2O6", "space_group": "P4_2/mnm", "property": "band gap and magnetic moments under pressure", "method": {"name": "r²SCAN+U (U = 1 eV on Cr), from cells of slightly less and more volume with the shape and atoms relaxed, at 0 K", "program": "dft", "known_error": "In our tests of r²SCAN on nine mostly stiff crystals without moments, the gap's dE/d ln V was on average 1.0 eV from the measured one and its dE/dP 7 meV per GPa, though a soft crystal's error per GPa can be many times that, and those tests say nothing of a magnet's slopes."}, "notes": ["The remaining notes are on the crystal's structure and ground state.", "In our tests on oxides, the gap in r²SCAN with a U missed measured ones by 0.5 eV on average, and was about as often too wide as too narrow.", "r²SCAN+U can choose the wrong magnetic order, or give one to a crystal that really has none."], "values": {"gap_slope_with_pressure_meV_per_GPa": 6.9, "gap_slope_with_log_volume_eV": -1.64, "least_direct_gap_slope_with_log_volume_eV": -1.74, "log_moment_slope_with_log_volume": 0.19, "hydrostatic_bulk_modulus_GPa": 237}, "structure": {"cell": {"a": 4.702, "c": 9.088}, "sites": [["Cr", "2a", 0, 0, 0], ["Nb", "4e", 0, 0, 0.3388], ["O", "4f", 0.2943, 0.2943, 0], ["O", "8j", 0.3014, 0.3014, 0.3341]], "relaxed_in": "r²SCAN+U (U = 1 eV on Cr)", "starting_structure": "a calculated one from the Open Quantum Materials Database"}, "ground_state": {"method": "r²SCAN+U", "program": "dft", "energy_above_hull_meV_per_atom": 4, "band_gap_eV": 0.24, "magnetic_order": "antiferromagnetic"}, "notes_on_the_results": {"notes": ["With 1% less and more volume (steps of 0.01 in ln V), and the shape and atoms relaxed, in the same magnetic order, the pressure changes by +2.43 and −2.31 GPa, which is a bulk modulus of 237 GPa. Each 1% of volume changes a by 0.37% and c by 0.27%.", "The r²SCAN+U gap changes by +15 meV when squeezed and by −18 meV when stretched, so dE/d ln V is −1.64 eV and dE/dP is 6.9 meV per GPa.", "The least direct gap changes by +16 meV when squeezed and by −19 meV when stretched, so its dE/d ln V is −1.74 eV and its dE/dP is 7.4 meV per GPa.", "The integral of the spin density's size, which is 0.46 μB per atom, changes by −0.19% when squeezed and by +0.19% when stretched, so d ln m/d ln V is 0.19."]}, "run_times": {"this_property": ["r²SCAN+U relaxation in a fixed cell, 5 runs (36 atoms, 98 k-points, spin-polarised): from 29 s (1 step) to 62 s (5 steps) on 16 vCPUs (AMD EPYC), summing to 3.9 min.", "r²SCAN+U single point with band energies, 3 runs (36 atoms, 98 k-points, bands at 45 k-points, spin-polarised): 43 to 58 s each on 16 vCPUs (AMD EPYC), summing to 2.5 min.", "Together these used 1.7 vCPU-hours."]}}